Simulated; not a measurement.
{"formula": "NaHSO4", "space_group": "P2_1/c", "property": "vacancy", "of": {"defect": "O vacancy", "site": ["O", "4e", 0.2831, 0.067, 0.1323], "charge": 0}, "method": {"name": "r²SCAN supercell, relaxed in a fixed cell", "program": "dft", "known_error": "In 25 pure metals the vacancy's energy was 0.3 eV from the measured one on average and up to 1.1 eV off, and O's in twelve oxides 0.8 eV and up to 1.9; no alloy or metallic compound was checked, and of magnetic compounds only two oxides, whose O vacancies were 0.3 and 0.9 eV too high."}, "notes": ["It is in a supercell of 112 atoms that repeats every 11.5 Å.", "In the compound the chemical potential of O is at most its element's, and wherever it is lower, the vacancy costs less by as much.", "Only the neutral defect was calculated, though in a crystal with a gap a charged one may cost less.", "An element's sites are numbered in the order in which the structure lists them.", "The remaining notes are on the crystal's structure and ground state.", "The gap in r²SCAN is typically 20 to 30% too narrow, by our tests."], "structure": {"cell": {"a": 5.128, "b": 7.522, "c": 9.292, "beta": 113.06}, "sites": [["Na", "4e", 0.0132, 0.0059, 0.2968], ["H", "4e", 0.3885, 0.542, 0.6256], ["S", "4e", 0.4038, 0.2244, 0.0628], ["O", "4e", 0.2291, 0.1237, 0.5607], ["O", "4e", 0.2831, 0.067, 0.1323], ["O", "4e", 0.2983, 0.7447, 0.3349], ["O", "4e", 0.3641, 0.1698, 0.9038]], "relaxed_in": "r²SCAN", "starting_structure": "a calculated one from the Materials Project"}, "values": {"formation_energy_with_its_atom_put_in_its_element_eV": 2.69, "the_same_with_no_atom_moved_eV": 5.12, "element_as": "O₂ molecules", "change_of_net_moment_muB": 0.0}, "ground_state": {"method": "r²SCAN", "program": "dft", "energy_above_hull_meV_per_atom": 0, "magnetic_order": "none"}, "notes_on_the_results": {"notes": ["Of the sites that DFT relaxed, the cheapest is O2.", "Relaxing moves the nearest atom, H, by 0.71 Å inwards. The distances that shorten by 0.4 Å or more, to under 3.6 Å, are 1 H–S from 2.10 to 1.35 Å, 1 H–O from 3.25 to 2.26 Å, 1 H–O from 3.85 to 3.00 Å, 1 H–O from 4.27 to 3.43 Å and 1 H–H from 4.33 to 3.52 Å.", "The crystal's gap in r²SCAN is 6.46 eV, and the vacancy leaves no level deep in it, and no free electrons or holes. Its filled levels lie up to about 0.3 eV above the valence band, so any electrons that it frees lie there or lower.", "A learned potential (PET-OMat) gave DFT its first guesses, and found no other low minimum by pushing the atoms around this vacancy. From the undistorted crystal, DFT reached the same energy. Also relaxed: O1, 0.11 eV higher (its largest move is O's 0.25 Å and its highest filled level lies about 0.9 eV above the valence band); O4, 0.22 eV higher (its largest move is O's 0.26 Å and its highest filled level lies about 1.2 eV above the valence band); O3, 0.23 eV higher (its largest move is Na's 0.16 Å and its highest filled level lies about 0.9 eV above the valence band)."]}, "run_times": {"this_property": ["The learned potential PET-OMat, relaxations of a supercell with a vacancy (111 atoms, 4 defect positions): 3.3 min on 16 vCPUs (Intel Xeon).", "r²SCAN relaxation in a fixed cell, 7 runs (9 k-points): from 37 s (111 atoms, 8 steps) to 91 s (111 atoms, 10 steps) on 16 vCPUs, summing to 7.5 min.", "r²SCAN single point, 19 runs: from 4 s (28 atoms, 64 k-points) to 2.0 min (111 atoms, 9 k-points, spin-polarised) on 16 vCPUs, summing to 19 min.", "r²SCAN single point (28 atoms, 36 k-points): 13 s on 4 vCPUs (Intel Xeon).", "Together these used 8.0 vCPU-hours.", "Its runs, timed or not, include those on the perfect crystal, but not any shared ones behind its element's energy."]}}